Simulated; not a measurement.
{"formula": "La2AlSn", "space_group": "Amm2", "property": "Mössbauer parameters", "of": {"nucleus": "119Sn"}, "method": {"name": "r²SCAN", "program": "dft", "known_error": "In our tests its isomer shifts missed 27 measured ones by 0.12 mm/s on average, and its splittings were typically a quarter off, and too large for tin(II)."}, "notes": ["The parameters are for atoms at rest. Velocities are for the γ ray of 23.87 keV. The splitting has the sign of eQVzz, for the excited level's tabulated quadrupole moment Q of −132 mb (Stone, IAEA, INDC(NDS)-0833, 2021).", "The hyperfine field rests on the calculated magnetic order, leaves out its orbital and dipolar parts, and isn't given as a value. At Sb in Pd₂MnSb it was 15% too large (Phys. Rev. C 13, OSTI 7362589).", "The isomer shift is against CaSnO₃ or SnO₂, from the density at the nucleus by a straight line that is fitted to the measured shifts of 27 sites. How well it ranks similar crystals hasn't been tested.", "Spin–orbit coupling is left out, which can move the gradients at and beside Sn. In our tests it moved some heavy elements' by next to nothing, and Bi's in Bi₂Se₃ by over half.", "The gradients are those of the magnetic state, whose order, uneven filling of the orbitals or slight distortion can give a site a gradient or an asymmetry that the structure's symmetry forbids.", "The remaining notes are on the crystal's structure and ground state.", "r²SCAN can give a metal moments that are too large, or that the real one lacks, and can choose the wrong order."], "caution": "The crystal's structure or ground state is in some doubt; see the notes after the results.", "structure": {"cell": {"a": 4.398, "b": 4.745, "c": 11.923}, "sites": [["La", "2a", 0, 0, 0], ["La", "2b", 0.5, 0, 0.2834], ["Al", "2a", 0, 0, 0.7173], ["Sn", "2b", 0.5, 0, 0.5715]], "relaxed_in": "r²SCAN", "starting_structure": "a guess, made by putting other elements into another crystal's structure, and relaxing or resizing it with learned potentials"}, "values": {"sites": {"Sn": {"isomer_shift_mm_per_s": 1.82, "quadrupole_splitting_mm_per_s": 0.66, "Vzz_1e21_V_per_m2": -7.35, "asymmetry": 0.73, "Vzz_axis": "along b", "contact_hyperfine_field_T": null}}}, "ground_state": {"method": "r²SCAN", "program": "dft", "energy_above_hull_meV_per_atom": 36, "magnetic_order": "ferromagnetic", "kind_of_order_is_decided_in_this_method": false}, "notes_on_the_results": {"notes": ["At Sn the calculation gives a contact hyperfine field of −5.1 T, counted as positive along the crystal's net spin moment.", "By Löwdin's projections, Sn's valence shell holds 1.30 s and 3.06 p electrons, of which the p orbital along the axis of Vzz holds 1.10 electrons, and the two across it 0.98 each on average. These counts move charge from anions to cations, so they compare only between sites with like neighbours, and to about 0.03 electron. In our tests an imbalance of under 0.2 electron followed the gradient poorly. In a few test crystals an s electron was worth about +3.6 mm/s of shift, and a p electron −0.4.", "The remaining notes are on the crystal's structure and ground state.", "The magnetic order is undecided, since the lowest states are too close to rank with confidence."]}, "run_times": {"this_property": ["r²SCAN single point with electric field gradients, 2 runs (4 atoms, spin-polarised): 95 s (3,234 k-points) and 2.6 min (8,320 k-points) on 16 vCPUs (AMD EPYC).", "r²SCAN single point (4 atoms, 1,760 k-points, spin-polarised): 62 s on 16 vCPUs (AMD EPYC).", "Together these used 84 vCPU-minutes."]}}